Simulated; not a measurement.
{"material": "amorphous Ti₀.₆Ta₀.₄O₁.₈₉N₀.₂₁ on GaN", "family": "amorphous insulators on GaN and silicon carbide", "design": {"channel": "GaN", "host": "Ti", "guest": "Ta", "share": 0.4, "nitrogen": 0.1}, "what": "one cell of amorphous Ti₀.₆Ta₀.₄O₁.₈₉N₀.₂₁", "formula": "Ta13Ti20N7O62", "method": "Quenched from the melt with the learned potential PET-MAD, which also gave the vibrations, and relaxed with its cell in r²SCAN (our DFT code). The gap with vibrations is from one snapshot, so its difference from the gap at rest is noisy. A gap is at Γ. It passes over one filled level for every 20 anions, and up to as many empty ones that are spread over fewer than ten atoms. The optical permittivity is from r²SCAN in VASP.", "check_against_measurements": {"summary": "Barriers for holes were compared with 18 photoemission values from three groups, mostly of simple oxides on GaN. A change of insulator within one group's values was 0.63 eV off, against 1.03 eV for predicting no change, but among the metal oxides alone it was hardly better than predicting no change. Barriers for electrons failed the same check (1.6 eV off, no better than no change), and oxynitrides, the interface's own dipole and the other properties are unchecked.", "properties": {"barrier for holes": {"bar": "missed, with an error in a change of 0.63 eV, where 0.5 was allowed and predicting no change gives 1.03", "least_change_taken_as_resolved": "0.65 eV"}}, "failed": {"barrier for electrons": "an error in a change of 1.63 eV, against a bar of 0.50 and 1.60 for predicting no change"}}, "known_limit": "Against 12 measured cases on GaN and SiC, ten of this method's conduction edges were within about 0.8 eV, as often high as low. MgO's was about 3 eV too low, and that of an oxide of Al and Ti 1.5 eV too high. So a change in the barrier for electrons between insulators was no better than predicting none.", "caveats": ["By our own rule, a cell is partly crystallised if its cations' strongest Bragg peak is over half a perfect crystal's. Glassy ones have 0.15 to 0.4 of it, and some lie between.", "The hybrid's gaps of these glasses can miss those of real films by about 2 eV either way. Silica's is 9.9 eV against a measured 8.9 (Afanas'ev and Stesmans, 2000), and MgO's barriers on GaN are 2.3 eV for holes and 0.1 for electrons, against a measured 1.2 and 2.8 (Supardan and colleagues, 2019)."], "quench_ps": 14.4, "partly_crystallised": false, "density_g_cm3": 4.977, "optical_permittivity_zz": 4.638, "gap_ev": {"r2scan": 3.037, "hse06": 4.073, "dielectric_dependent_pbe0": 4.535, "dielectric_dependent_pbe0_with_vibrations": 4.426}, "cations": {"Ta": {"anions_around": 5.538, "median_bond_angstrom": 1.944}, "Ti": {"anions_around": 5.0, "median_bond_angstrom": 1.904}}, "largest_force_left_ev_angstrom": 0.047, "structure_from_learned_potential": {"lattice_angstrom": [[11.373, 0.0, 0.0], [0.0, 11.373, 0.0], [0.0, 0.0, 11.373]], "sites_fractional": [["Ta", 0.7653, 0.0862, 0.5196], ["O", 0.6941, 0.238, 0.4682], ["Ti", 0.0516, 0.8635, 0.8856], ["O", 0.9616, 0.5068, 0.4473], ["Ti", 0.7298, 0.0625, 0.056], ["O", 0.737, 0.1432, 0.687], ["O", 0.6103, 0.0132, 0.5153], ["Ti", 0.027, 0.5146, 0.2976], ["O", 0.5117, 0.4935, 0.9682], ["O", 0.9378, 0.5959, 0.6883], ["N", 0.1637, 0.6206, 0.1996], ["Ta", 0.1265, 0.6236, 0.024], ["O", 0.194, 0.6068, 0.6148], ["O", 0.9811, 0.6776, 0.3156], ["O", 0.8783, 0.1032, 0.1199], ["Ti", 0.341, 0.5656, 0.5653], ["Ti", 0.0669, 0.7872, 0.2291], ["Ti", 0.6149, 0.6246, 0.4611], ["Ta", 0.5212, 0.9107, 0.1226], ["Ta", 0.1525, 0.2416, 0.2352], ["O", 0.9859, 0.7581, 0.5257], ["O", 0.5844, 0.7164, 0.0561], ["O", 0.2801, 0.5876, 0.9782], ["O", 0.4552, 0.9691, 0.9707], ["O", 0.6764, 0.7256, 0.7974], ["O", 0.4164, 0.1653, 0.5875], ["O", 0.0401, 0.9005, 0.7325], ["O", 0.3566, 0.9669, 0.4461], ["O", 0.0002, 0.5225, 0.0195], ["Ta", 0.7797, 0.5637, 0.7449], ["O", 0.8069, 0.6891, 0.1045], ["O", 0.626, 0.8502, 0.237], ["Ti", 0.9471, 0.0605, 0.2598], ["Ta", 0.1922, 0.2951, 0.7583], ["O", 0.0733, 0.7817, 0.0616], ["O", 0.2341, 0.1673, 0.3854], ["O", 0.617, 0.3052, 0.2318], ["Ta", 0.3166, 0.6748, 0.2567], ["Ta", 0.4659, 0.1911, 0.195], ["O", 0.015, 0.9984, 0.964], ["Ti", 0.8893, 0.6453, 0.4696], ["O", 0.9633, 0.9018, 0.2542], ["N", 0.4367, 0.7355, 0.866], ["Ta", 0.7457, 0.2478, 0.8054], ["O", 0.391, 0.784, 0.1342], ["O", 0.4034, 0.5635, 0.1685], ["N", 0.3993, 0.5463, 0.726], ["O", 0.3489, 0.3199, 0.8027], ["Ti", 0.3175, 0.2536, 0.5016], ["Ti", 0.4356, 0.6416, 0.0257], ["O", 0.1331, 0.0615, 0.2209], ["O", 0.1403, 0.3945, 0.3001], ["N", 0.3999, 0.0216, 0.2096], ["O", 0.7547, 0.6688, 0.3639], ["O", 0.4532, 0.2433, 0.3651], ["Ti", 0.6675, 0.6933, 0.2226], ["O", 0.2171, 0.836, 0.2862], ["O", 0.6957, 0.1521, 0.934], ["O", 0.3437, 0.4119, 0.5239], ["Ti", 0.6116, 0.3972, 0.0854], ["Ta", 0.7462, 0.7647, 0.9536], ["O", 0.0101, 0.2009, 0.3403], ["N", 0.1751, 0.244, 0.5978], ["O", 0.0779, 0.0037, 0.4909], ["O", 0.1115, 0.4378, 0.7872], ["O", 0.8245, 0.0601, 0.364], ["O", 0.5399, 0.6633, 0.323], ["O", 0.6722, 0.5262, 0.1617], ["Ti", 0.0609, 0.1637, 0.4961], ["O", 0.4972, 0.6806, 0.5701], ["Ta", 0.3778, 0.8888, 0.8517], ["Ta", 0.4772, 0.4265, 0.8169], ["O", 0.0979, 0.6874, 0.857], ["Ti", 0.52, 0.668, 0.7339], ["N", 0.6857, 0.9127, 0.0146], ["Ti", 0.271, 0.998, 0.3075], ["O", 0.9037, 0.2288, 0.8728], ["O", 0.5877, 0.3071, 0.7918], ["O", 0.8352, 0.9436, 0.5796], ["Ti", 0.4566, 0.0129, 0.5583], ["O", 0.2199, 0.8888, 0.8864], ["O", 0.6005, 0.0761, 0.1547], ["Ti", 0.0894, 0.5863, 0.7317], ["O", 0.3072, 0.2454, 0.1748], ["O", 0.5933, 0.4699, 0.4561], ["O", 0.749, 0.3821, 0.0127], ["N", 0.1479, 0.1797, 0.8628], ["O", 0.9207, 0.1691, 0.5596], ["O", 0.0664, 0.2588, 0.0944], ["O", 0.319, 0.6332, 0.4126], ["Ta", 0.0207, 0.162, 0.9636], ["O", 0.4985, 0.2742, 0.0553], ["O", 0.7998, 0.4017, 0.7431], ["Ti", 0.8341, 0.5203, 0.074], ["O", 0.8009, 0.5837, 0.91], ["O", 0.7493, 0.6273, 0.5768], ["O", 0.9052, 0.4667, 0.2108], ["Ti", 0.987, 0.9044, 0.5831], ["O", 0.4223, 0.9343, 0.6983], ["O", 0.6099, 0.5249, 0.7452], ["Ti", 0.5953, 0.3237, 0.3909], ["O", 0.8898, 0.8126, 0.9003]]}, "structure_after_r2scan": {"lattice_angstrom": [[11.311, 0.009, -0.01], [0.009, 11.469, -0.147], [-0.01, -0.147, 11.317]], "sites_fractional": [["Ta", 0.7638, 0.0861, 0.5191], ["O", 0.6974, 0.2406, 0.4736], ["Ti", 0.0527, 0.8634, 0.884], ["O", 0.9635, 0.5101, 0.4457], ["Ti", 0.7278, 0.0645, 0.0549], ["O", 0.7356, 0.14, 0.689], ["O", 0.6091, 0.0151, 0.5111], ["Ti", 0.0293, 0.5197, 0.2956], ["O", 0.5128, 0.495, 0.9687], ["O", 0.936, 0.5914, 0.6823], ["N", 0.1638, 0.6201, 0.1974], ["Ta", 0.1254, 0.625, 0.0192], ["O", 0.1909, 0.5985, 0.6087], ["O", 0.9814, 0.6808, 0.3186], ["O", 0.878, 0.1047, 0.1184], ["Ti", 0.3414, 0.5597, 0.5636], ["Ti", 0.0647, 0.7867, 0.23], ["Ti", 0.614, 0.6246, 0.4597], ["Ta", 0.5239, 0.9081, 0.1221], ["Ta", 0.151, 0.244, 0.2389], ["O", 0.9876, 0.7592, 0.5326], ["O", 0.5858, 0.7236, 0.056], ["O", 0.2818, 0.5906, 0.9758], ["O", 0.4593, 0.9666, 0.9716], ["O", 0.6786, 0.7213, 0.7961], ["O", 0.4197, 0.1654, 0.5921], ["O", 0.0378, 0.908, 0.7335], ["O", 0.3543, 0.97, 0.4473], ["O", 1.0, 0.5244, 0.015], ["Ta", 0.7795, 0.5575, 0.7435], ["O", 0.8084, 0.691, 0.1053], ["O", 0.6293, 0.8548, 0.2393], ["Ti", 0.9469, 0.061, 0.2585], ["Ta", 0.1903, 0.2959, 0.763], ["O", 0.0715, 0.78, 0.0619], ["O", 0.2334, 0.1682, 0.3863], ["O", 0.6233, 0.3064, 0.2325], ["Ta", 0.3153, 0.6771, 0.2584], ["Ta", 0.4665, 0.1901, 0.195], ["O", 0.019, 0.9973, 0.9671], ["Ti", 0.8899, 0.6459, 0.4748], ["O", 0.9629, 0.9031, 0.2544], ["N", 0.4374, 0.7372, 0.8638], ["Ta", 0.7425, 0.2462, 0.8085], ["O", 0.3915, 0.7843, 0.1354], ["O", 0.4033, 0.5668, 0.166], ["N", 0.3987, 0.5442, 0.7229], ["O", 0.3461, 0.3236, 0.8096], ["Ti", 0.3191, 0.2496, 0.5046], ["Ti", 0.4343, 0.6434, 0.0264], ["O", 0.1321, 0.0621, 0.2201], ["O", 0.1399, 0.3966, 0.3021], ["N", 0.3994, 0.0204, 0.2096], ["O", 0.755, 0.6709, 0.3665], ["O", 0.4585, 0.2397, 0.3648], ["Ti", 0.6695, 0.6984, 0.2249], ["O", 0.2163, 0.8362, 0.2862], ["O", 0.6876, 0.153, 0.9348], ["O", 0.3448, 0.4069, 0.5196], ["Ti", 0.6111, 0.3973, 0.0879], ["Ta", 0.7482, 0.7628, 0.9537], ["O", 0.0096, 0.2009, 0.3424], ["N", 0.1771, 0.2423, 0.6007], ["O", 0.08, 0.0018, 0.4875], ["O", 0.1078, 0.4382, 0.7883], ["O", 0.8229, 0.0627, 0.3619], ["O", 0.5402, 0.6686, 0.3222], ["O", 0.6712, 0.5306, 0.16], ["Ti", 0.062, 0.1608, 0.498], ["O", 0.4976, 0.6795, 0.5701], ["Ta", 0.379, 0.8897, 0.8502], ["Ta", 0.4771, 0.4276, 0.8167], ["O", 0.0993, 0.687, 0.8522], ["Ti", 0.5212, 0.6676, 0.7339], ["N", 0.6913, 0.9139, 0.0134], ["Ti", 0.2691, 0.9993, 0.3058], ["O", 0.901, 0.2225, 0.8754], ["O", 0.5851, 0.3065, 0.7879], ["O", 0.8331, 0.9433, 0.5744], ["Ti", 0.4558, 0.0132, 0.5597], ["O", 0.221, 0.8859, 0.8876], ["O", 0.5994, 0.0756, 0.155], ["Ti", 0.0887, 0.5824, 0.7276], ["O", 0.3065, 0.24, 0.1776], ["O", 0.5871, 0.4713, 0.4513], ["O", 0.7478, 0.3823, 0.0112], ["N", 0.146, 0.1794, 0.8632], ["O", 0.9223, 0.1657, 0.5634], ["O", 0.0656, 0.2588, 0.0969], ["O", 0.3198, 0.6316, 0.4118], ["Ta", 0.0197, 0.1596, 0.966], ["O", 0.497, 0.2771, 0.0584], ["O", 0.8005, 0.3972, 0.7458], ["Ti", 0.8324, 0.522, 0.0724], ["O", 0.8001, 0.5824, 0.9096], ["O", 0.748, 0.6209, 0.5756], ["O", 0.9057, 0.4726, 0.2079], ["Ti", 0.9869, 0.9083, 0.5822], ["O", 0.4242, 0.9318, 0.6969], ["O", 0.6091, 0.5224, 0.7443], ["Ti", 0.5992, 0.3228, 0.3917], ["O", 0.8913, 0.8098, 0.8991]]}, "run_times": ["r²SCAN and HSE06 on the channel's crystal in our DFT code (4 atoms): 11 s on 16 vCPUs (Intel Xeon).", "melt, quench and vibrations of the glass with PET-MAD, 6 runs (102 atoms): 1,533 to 1,703 s each on 4 vCPUs (AMD EPYC).", "r²SCAN relaxation of the glass in our DFT code, 6 runs (102 atoms): 271 to 496 s each on 16 vCPUs (AMD EPYC, Intel Xeon).", "levels of the glass in our DFT code, once with HSE06 and twice with dielectric-dependent PBE0, 6 runs (102 atoms): 257 to 975 s each on 16 vCPUs (AMD EPYC, Intel Xeon).", "melt and quench of the insulator on the channel with PET-MAD, 10 runs (285 atoms): 601 to 1,487 s each on 16 vCPUs (AMD EPYC, Intel Xeon).", "r²SCAN relaxation of the stack in our DFT code, 10 runs (375 atoms): 484 to 1,054 s each on 16 vCPUs (AMD EPYC, Intel Xeon)."]}